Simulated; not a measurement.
{"material": "amorphous Ta₈₇Zr₁₃ oxide", "nominal_atomic_percent": {"O": 70.89, "Ta": 25.33, "Zr": 3.78}, "how_its_cells_were_made": "The learned potential PET-MAD-S 1.6 cooled 6 melts of about 102 atoms (starting temperature 4200 to 4400 K) at 91 to 97 K/ps, with its pressure corrected to DFT's, to 45% of their starting temperature, and then to 300 K in a few ps. VASP, in r²SCAN+rVV10 without spin, then relaxed each glass's atoms and volume at 0 K. Springs kept the hot anions from pairing. So fast a quench leaves more disorder than a real glass has, and the composition may really crystallise or unmix.", "cell": "Number 5 of 6. One cell's values scatter about the glass's.", "atoms_in_the_cell": {"O": 71, "Ta": 26, "Zr": 3}, "structure": {"method": "A learned potential's quench, last relaxed in r²SCAN+rVV10 by our DFT code.", "cubic_cell_side_angstrom": 11.196, "positions_angstrom": {"O": [[0.51, 10.99, 4.74], [3.74, 7.81, 7.33], [7.29, 2.12, 3.57], [1.58, 8.48, 5.57], [6.06, 10.45, 3.61], [9.12, 2.31, 5.21], [9.35, 8.5, 9.65], [10.29, 0.0, 6.71], [5.08, 6.64, 5.37], [4.28, 6.55, 11.05], [4.21, 4.76, 1.53], [3.72, 0.52, 8.24], [0.73, 7.01, 9.68], [1.78, 10.2, 2.27], [5.27, 1.19, 5.78], [7.81, 2.55, 9.92], [10.88, 8.54, 2.4], [10.88, 6.51, 4.37], [10.27, 5.61, 6.89], [9.82, 8.93, 4.94], [7.12, 10.09, 10.85], [7.71, 7.35, 6.22], [3.54, 5.69, 8.93], [3.18, 0.4, 4.26], [3.4, 3.21, 9.16], [3.96, 8.94, 4.65], [3.5, 11.15, 0.11], [5.68, 6.88, 2.61], [8.45, 7.28, 3.63], [2.05, 4.77, 11.02], [7.52, 4.74, 2.65], [6.01, 8.01, 9.3], [9.55, 0.4, 10.52], [0.13, 2.8, 6.79], [5.9, 2.51, 7.63], [8.63, 10.79, 2.89], [6.9, 5.5, 7.98], [6.51, 3.98, 5.28], [9.83, 3.72, 3.06], [2.31, 2.21, 2.38], [1.58, 1.22, 10.16], [4.24, 3.51, 4.02], [5.36, 10.14, 6.66], [8.43, 5.27, 5.24], [10.58, 2.5, 9.26], [7.34, 1.19, 0.86], [0.2, 1.23, 1.65], [10.84, 6.11, 1.04], [2.84, 6.78, 3.53], [2.97, 2.89, 6.46], [11.08, 3.4, 0.43], [4.72, 4.63, 6.9], [7.38, 0.14, 8.3], [2.06, 7.43, 1.18], [4.01, 2.67, 0.23], [2.37, 5.73, 6.25], [5.75, 4.33, 10.07], [1.28, 4.68, 2.63], [8.56, 3.55, 7.64], [0.49, 2.13, 4.06], [8.15, 8.38, 1.48], [7.34, 6.39, 0.24], [0.88, 9.73, 7.97], [5.13, 1.44, 2.36], [5.56, 0.97, 9.77], [10.39, 8.1, 7.15], [1.07, 4.56, 8.54], [0.61, 9.6, 10.75], [3.16, 8.8, 9.86], [4.21, 8.74, 1.46], [9.93, 5.01, 9.65]], "Ta": [[4.75, 3.09, 5.78], [7.65, 0.59, 10.2], [4.03, 2.91, 2.22], [4.23, 7.54, 9.15], [11.06, 1.58, 10.76], [1.57, 0.49, 3.27], [9.57, 6.94, 5.69], [0.27, 3.17, 2.36], [2.72, 4.42, 7.62], [0.29, 5.39, 10.67], [8.22, 3.72, 4.13], [5.59, 0.51, 7.74], [3.95, 4.56, 10.65], [0.12, 9.54, 6.22], [6.99, 0.64, 2.56], [3.88, 6.97, 1.79], [10.33, 4.06, 8.0], [6.93, 3.66, 8.73], [4.72, 10.56, 4.88], [3.56, 1.29, 10.01], [6.59, 5.82, 6.16], [10.7, 1.5, 5.67], [7.39, 6.54, 2.09], [11.18, 8.66, 9.29], [3.21, 7.32, 5.53], [9.25, 8.97, 3.02]], "Zr": [[0.78, 6.69, 2.71], [2.48, 9.46, 0.5], [7.61, 8.22, 10.54]]}}, "density": {"method": "The volume that VASP's r²SCAN+rVV10 gave after the learned potential's quench.", "known_error": "It was 4% from the measured density (root mean square) in 45 oxide glasses and dense films.", "g_per_cm3": 7.23}, "thermal_conductivity": {"method": "Calculated by the harmonic theory of Allen and Feldman, in r²SCAN+rVV10 without spin, by our plane-wave PAW DFT code. That relaxed the cell's atoms again at its volume, to 0.003 eV/Å, and found its force constants by perturbation theory, at 500 eV and Γ. They were interpolated to 4×4×4 wavevectors, with the long-ranged forces of the Born charges. A mode's diffusivity sums its couplings to the others by the heat flux, and we gave that sum's delta function a Gaussian's standard deviation of 1.1 meV, which is four spacings of the lower half of the modes. The modes have Bose–Einstein statistics, and the structure is frozen at every temperature. Anharmonicity, the long free paths of sound waves, any electrons' heat and a film's interfaces are left out.", "known_error": "It usually reads low, and it failed its check on films. For about 55 bulk oxide glasses at room temperature, it gave a median 0.8 of the measured value, and 0.65 to 1.1 for eight in ten. About a quarter of those were measured as diffusivities, which we multiplied by our own heat capacities. For 19 oxide and nitride films the median was 0.8 too, but that range was 0.5 to 1.6, and it predicted the changes between one laboratory's films no better than assuming none. In–Zn and In–Ga–Zn oxides read 0.45 to 0.75, and no oxide of Hf or Zr could be checked. Other temperatures are nearly unchecked, and the cold values can be much lower still, as Si₃N₄'s was at 100 K.", "at_300_k_w_per_m_k": 0.694, "along_x_y_and_z_at_300_k_w_per_m_k": [0.697, 0.678, 0.708], "by_temperature_w_per_m_k": {"100 K": 0.369, "150 K": 0.491, "200 K": 0.58, "250 K": 0.645, "300 K": 0.694, "400 K": 0.759, "500 K": 0.797, "600 K": 0.82}}, "dielectric_response": {"method": "Perturbation theory in r²SCAN+rVV10 by our DFT code, on a shifted 2×2×2 mesh, with the ions' part from the harmonic modes at Γ. One soft mode can dominate that part in a cell.", "known_error": "These weren't themselves checked against measurements. In 356 oxide cells both constants were a median 2% above those of a method in VASP, whose static constant erred by about 25% against measured oxides. That one was 1.6 to 1.8 times too high for five of nine films with much La or Zr, and only 0.4 to 0.6 of the four highest measured constants, those of Nb₂O₅, SrTa₂O₆, LaLuO₃ and a bismuth borate.", "electronic_dielectric_constant": 4.25, "static_dielectric_constant": 20.0, "mean_born_charges_e": {"O": -2.5, "Ta": 6.16, "Zr": 5.82}}, "run_times": ["r²SCAN+rVV10 relaxation, perturbation theory with a field and Allen–Feldman sums in our DFT code (100 atoms): 694 s on 16 vCPUs (AMD EPYC)."]}